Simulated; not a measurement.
{"formula": "Sc2MgIn9", "space_group": "P4/mmm", "property": "orbital make-up of the electronic states", "method": {"name": "r²SCAN, with Löwdin's projections of the states", "program": "our DFT code", "known_error": "In our tests on 61 crystals, our DFT code and VASP agreed within 0.05 eV on a centre and 1 point on a share nine times in ten, but another choice of orbitals often changes a share by 10 to 60% of itself, and typically moves a centre by 0.1 eV, or by 0.3 for an early metal's d and 0.7 for a metal's p."}, "notes": ["Our DFT code projects the states on free atoms' orbitals, made orthogonal by Löwdin's method, and our own script averages over energy, so counts and shares are approximate.", "A shell's centre is the mean energy of the middle 80% of its filled states, over all its element's atoms, and its marks are the means around their 10% and 90% points. Its count includes its share of the bonds, so a formally empty shell has one too.", "Energies are from the Fermi level, and states are counted down to −17 eV. A shell may have gaps between its marks, so its centre is a mean and needn't be a level. Weight in a distant band can pull a mark far out, and the centre too.", "Densities of states are of both spins, and are converged to about 5%, except beside narrow peaks and in dips. Those at the Fermi level are averaged over about 0.1 eV, so beside a steep edge they take in its tail.", "The rest of the states lies in shells that aren't named, such as most elements' outer s, or in no orbital, as between the atoms. Most metals' empty p shells aren't projected on, so their neighbours' counts and shares take in part of that weight.", "The d shell of Sc is wide enough to take in part of the neighbours' states, so its weight in the filled states and at the Fermi level can be too high.", "These states are calculated without spin–orbit coupling, which would split In 5p."], "values": {"filled_shells": {"Sc 3d": {"electrons_per_atom": 2.0, "centre_eV": -1.77, "lower_mark_eV": -5.1, "upper_mark_eV": -0.3}, "In 5s": {"electrons_per_atom": 1.2, "centre_eV": -5.46, "lower_mark_eV": -9.0, "upper_mark_eV": -1.4}, "In 5p": {"electrons_per_atom": 2.1, "centre_eV": -3.54, "lower_mark_eV": -7.8, "upper_mark_eV": -0.8}}, "states_at_the_fermi_level_per_eV_per_atom": 0.45, "mean_states_per_eV_per_atom_in_ranges_from_the_fermi_level": {"−1.5 to 0 eV": 0.42, "−0.3 to 0 eV": 0.43, "0 to 0.3 eV": 0.53, "0 to 1.5 eV": 0.59}, "shares_at_the_fermi_level_percent": {"In 5p": 44, "Sc 3d": 27, "In 5s": 23, "the rest": 6}, "states_at_the_fermi_level_per_eV_per_atom_of_its_element": {"Sc 3d": 0.72, "In 5s": 0.14, "In 5p": 0.27}}, "structure": {"cell": {"a": 4.512, "c": 13.622}, "sites": [["Sc", "2g", 0, 0, 0.3379], ["Mg", "1a", 0, 0, 0], ["In", "1c", 0.5, 0.5, 0], ["In", "2e", 0, 0.5, 0.5], ["In", "2h", 0.5, 0.5, 0.3347], ["In", "4i", 0, 0.5, 0.1675]], "relaxed_in": "r²SCAN", "starting_structure": "a calculated one from the Alexandria database"}, "ground_state": {"method": "r²SCAN", "program": "our DFT code", "energy_above_hull_meV_per_atom": 30, "magnetic_order": "none"}, "notes_on_the_results": {"notes": ["Within 1.5 eV of the Fermi level the density of states, per eV and atom and averaged over about 0.1 eV, is highest (0.88) at the upper end of that range. Within 1.5 eV of the Fermi level it is lowest (0.33) at −0.65 eV."]}, "run_times": {"this_property": ["Our DFT code, r²SCAN single point with density of states (12 atoms, 192 k-points, 1,125-point k-mesh for the density of states): 19 s on 16 vCPUs (AMD EPYC)."]}}